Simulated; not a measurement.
{"formula": "CaH2P2O7", "space_group": "C2/c", "property": "point defect", "of": {"defect": "Cl on O's site", "site": ["O", "8f", 0.1949, 0.1728, 0.174]}, "method": {"name": "DD-RSH-CAM supercell at one k-point, with the atoms held where r²SCAN left them after a search in PBEsol, and corrected for its size", "program": "VASP 6.6.1, with our DFT code for the band gap and the permittivities, and pydefect 0.10.1 for the correction", "known_error": "Seventeen donors' levels were 0.19 eV from measured ones on average, but the six deeper than 0.1 eV were 0.4 off and the worst 1.7."}, "notes": ["Only the nearest neighbours are listed, so longer bonds may be left out.", "In our tests on nine oxides of Zn, Cd or main-group metals, DD-RSH-CAM's gap was always wider than the measured one, by 0.7 eV on average. So this gap may be too wide, and levels may lie nearer one edge or both than is given.", "The remaining notes are on the crystal's structure and ground state.", "The gap in r²SCAN is typically 20 to 30% too narrow, by our tests."], "caution": "Some of these results are doubtful; see the notes after them.", "values": {"host_band_gap_eV": 10.69, "stable_charges": [1, -1], "transition_levels": [{"charges": "+1/-1", "above_valence_band_eV": 6.52, "below_conduction_band_eV": 4.17}]}, "structure": {"cell": {"a": 7.355, "b": 8.094, "c": 9.81, "beta": 100.97}, "sites": [["Ca", "4a", 0, 0, 0], ["H", "8f", 0.2138, 0.293, 0.1509], ["P", "8f", 0.1643, 0.3849, 0.6907], ["O", "4e", 0, 0.5252, 0.25], ["O", "8f", 0.0918, 0.24, 0.6049], ["O", "8f", 0.1949, 0.1728, 0.174], ["O", "8f", 0.2433, 0.0206, 0.8755]], "relaxed_in": "r²SCAN", "starting_structure": "a calculated one from the Materials Project"}, "ground_state": {"method": "r²SCAN", "program": "our DFT code", "energy_above_hull_meV_per_atom": 0, "magnetic_order": "none"}, "notes_on_the_results": {"notes": ["Charges from +1 to −1 were calculated, in a supercell of 96 atoms whose images lie 10.9 Å apart. There, at one mean-value k-point, away from Γ, VASP relaxed 13 defect structures with PBEsol, and then, with r²SCAN, the best at each charge that the defect held. A relaxation stops, often at its first step in the second functional, once it is predicted to gain under 4 meV more in the first or 8 meV in the second, and that gain is counted. One that runs out of steps may have up to 50 meV left. The size correction (after Kumagai and Oba) uses a static permittivity of 5.0 to 7.0 by axis. Of three sites it is on the one that is lowest at a charge of +1, by 0.17 and 0.80 eV in PBEsol. Its other charges were started only there, and on another site its levels may differ. Of the four sites that O has, only three were calculated.", "VASP then ran DD-RSH-CAM on three of the defect's structures and on the perfect cell, with the atoms held. Those are the states that were stable in r²SCAN or might become so, and the hybrid hasn't tested any other charge. The valence-band top is the perfect cell's highest level, moved by r²SCAN's step from its k-point to the true top, and the gap of 10.7 eV is DD-RSH-CAM's by our DFT code. DD-RSH-CAM's share of exact exchange falls from 100% at short range to 42% at long range, which is the inverse of the crystal's electronic permittivity, and is half way between at 0.3 Å.", "As the Fermi level rises through the gap, the defect's charge goes from +1 to −1. (+1/−1) lies 6.52 eV above the valence-band top and 4.17 eV below the conduction-band bottom. It takes more than one electron at once (negative U), and there the charge 0 lies 1.26 eV higher.", "Counting from the valence-band top, the study from r²SCAN's energies, in HSE06's gap of 7.7 eV, has (+1/−1) at 4.32 eV. That puts (+1/−1) 3.38 eV below HSE06's conduction-band bottom.", "At a charge of +1, it has 1 H at 1.90 Å, 1 P at 2.07 Å and 1 Ca at 2.77 Å, where O had 1 H at 1.01 Å, 1 P at 1.59 Å and 1 Ca at 2.45 Å, and lies 0.3 Å off the site, and one H atom has moved 0.8 Å away from the defect's site. At a charge of −1, it has 2 H at 2.30 to 2.69 Å, 2 Ca at 2.61 to 2.88 Å, 1 O at 2.74 Å and 2 P at 2.86 to 3.05 Å, where O had 1 H at 1.01 Å, 1 P at 1.59 Å and 1 Ca at 2.45 Å, and lies 1.4 Å off the site, and one H atom has moved 1.6 Å off its site.", "At a charge of +1, DD-RSH-CAM leaves a force of 1.6 eV/Å, net of any in the perfect cell, on an atom, so that state might gain up to some tenths of an eV by relaxing.", "At a charge of −1 at least one starting structure didn't settle, or rearranged the whole cell, and is left out."]}, "run_times": {"this_property": ["Our DFT code, r²SCAN DFPT permittivity and Born charges with their ground state (24 atoms, 30 k-points, further k-points of its own for the field's response): 14 s on 16 vCPUs (AMD EPYC).", "Our DFT code, RPA@r²SCAN dielectric matrix at one q-point with its ground state (24 atoms, 3 k-points, 1,196 empty bands, 150 eV screening cutoff): 40 s on 16 vCPUs (Intel Xeon).", "Our DFT code, DD-RSH-CAM single point (24 atoms, 18 k-points): 48 s on 16 vCPUs (Intel Xeon).", "Our DFT code, DD-RSH-CAM's screened stand-in single point with band energies (24 atoms, 18 k-points, bands at 1 k-point): 74 s on 16 vCPUs (Intel Xeon).", "Our DFT code, r²SCAN single point (24 atoms, 30 k-points): 14 s on 4 vCPUs (AMD EPYC).", "Our DFT code, HSE06 single point with band energies (24 atoms, 18 k-points, bands at 1 k-point): 42 s on 16 vCPUs (AMD EPYC).", "Our DFT code, r²SCAN single point with band energies (24 atoms, 75 k-points, bands at 4 k-points): 4 s on 16 vCPUs (AMD EPYC).", "Our DFT code, r²SCAN DFPT Γ-point phonons, permittivity and Born charges with their ground state (24 atoms, 30 k-points, further k-points of its own for the field's response): 35 s on 16 vCPUs (AMD EPYC).", "pydefect, finite-size charge corrections, 14 runs: 2 to 3 s each on 4 vCPUs, summing to 30 s.", "Its runs, timed or not, include those on the perfect crystal, and the semilocal search for the defect's structures."]}}